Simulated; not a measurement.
{"formula": "Ca3AgSn12", "space_group": "P4/mmm", "property": "plasma frequency and Fermi velocity", "method": {"name": "r²SCAN", "program": "The DFT code and BoltzTraP2 26.3.1", "known_error": "In our tests on 28 metals, its plasma frequencies missed the measured ones by 13% in the median and were mostly too high, most of all in the magnets Fe and FeSn, at 1.7 and 2.6 times the measured."}, "notes": ["BoltzTraP2 interpolated the bands from 6090 irreducible k-points. The sums over the Fermi surface are at 300 K, without spin–orbit coupling. The plasma frequency is Drude's, unscreened. All electrons are taken to have one mean free path λ, which isn't calculated. Correlations that make electrons heavier are left out.", "The remaining notes are on the crystal's structure and ground state.", "r²SCAN puts grey tin, the reference for Sn, about 0.1 eV per atom too far below white tin, the metal (against the real difference in Mehl et al., arXiv:2010.07168). So a metal's formation energy can be about 0.1 eV too high for each Sn atom, as our fit to measured intermetallics also finds, with a wide scatter. That changes its energy above the hull only where elemental Sn is a competing phase."], "structure": {"cell": {"a": 4.719, "c": 18.901}, "sites": [["Ca", "1a", 0, 0, 0], ["Ca", "2g", 0, 0, 0.2495], ["Ag", "1b", 0, 0, 0.5], ["Sn", "1c", 0.5, 0.5, 0], ["Sn", "1d", 0.5, 0.5, 0.5], ["Sn", "2h", 0.5, 0.5, 0.254], ["Sn", "4i", 0, 0.5, 0.1258], ["Sn", "4i", 0, 0.5, 0.382]], "relaxed_in": "r²SCAN", "starting_structure": "a calculated one from the Alexandria database"}, "values": {"plasma_frequency_eV": 4.92, "rms_fermi_velocity_1e5_m_per_s": 8.42, "resistivity_times_mean_free_path_1e-16_ohm_m2": 18.7, "lowest_plasma_frequency_eV": 4.66, "highest_plasma_frequency_eV": 5.41, "resistivity_times_mean_free_path_along_best_axis_1e-16_ohm_m2": 16.9, "resistivity_times_mean_free_path_along_worst_axis_1e-16_ohm_m2": 19.7}, "ground_state": {"method": "r²SCAN", "program": "dft", "energy_above_hull_meV_per_atom": 122, "magnetic_order": "none"}, "notes_on_the_results": {"notes": ["The plasma frequency is 4.66 eV in the ab plane and 5.41 along c, with a root mean square of 4.92. On their own k-mesh, these sums have 0.34 states per eV and atom at the Fermi level.", "The resistivity times λ is 19.7 × 10⁻¹⁶ Ω m² in the ab plane and 16.9 along c, with a harmonic mean of 18.7."]}, "run_times": {"this_property": ["r²SCAN single point with band energies, 18 runs (16 atoms, 144 k-points): from 9 s (bands at 30 k-points) to 5.6 min (bands at 1,155 k-points) on 16 vCPUs, summing to 23 min.", "BoltzTraP2, band interpolation and Boltzmann transport, 6 runs (16 atoms): from 6 s (7 bands, 30 irreducible k-points) to 54 s (8 bands, 2,310 irreducible k-points) on 4 vCPUs (AMD EPYC), summing to 1.7 min.", "BoltzTraP2, band interpolation and Boltzmann transport (16 atoms, 8 bands, 6,090 irreducible k-points): 3.1 min on 32 vCPUs (AMD EPYC).", "Together these used 7.9 vCPU-hours."]}}